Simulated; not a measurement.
{"formula": "RhPdAuSn", "space_group": "F-43m", "property": "orbital make-up of the electronic states", "method": {"name": "r²SCAN, with Löwdin's projections of the states", "program": "our DFT code", "known_error": "In our tests on 61 crystals, our DFT code and VASP agreed within 0.05 eV on a centre and 1 point on a share nine times in ten, but another choice of orbitals often changes a share by 10 to 60% of itself, and typically moves a centre by 0.1 eV, or by 0.3 for an early metal's d and 0.7 for a metal's p."}, "notes": ["Our DFT code projects the states on free atoms' orbitals, made orthogonal by Löwdin's method, and our own script averages over energy, so counts and shares are approximate.", "A shell's centre is the mean energy of the middle 80% of its filled states, over all its element's atoms, and its marks are the means around their 10% and 90% points. Its count includes its share of the bonds, so a formally empty shell has one too.", "Energies are from the Fermi level, and states are counted down to −12 eV, or −17 for Sn 5s and Sn 5p. A shell may have gaps between its marks, so its centre is a mean and needn't be a level. Weight in a distant band can pull a mark far out, and the centre too.", "Densities of states are of both spins, and are converged to about 5%, except beside narrow peaks and in dips. Those at the Fermi level are averaged over about 0.1 eV, so beside a steep edge they take in its tail.", "The rest of the states lies in shells that aren't named, such as most elements' outer s, or in no orbital, as between the atoms. Most metals' empty p shells aren't projected on, so their neighbours' counts and shares take in part of that weight.", "These states are calculated without spin–orbit coupling, which would split Au 5d and Sn 5p."], "structure": {"cell": {"a": 6.406}, "sites": [["Rh", "4a", 0, 0, 0], ["Pd", "4b", 0.5, 0.5, 0.5], ["Au", "4c", 0.25, 0.25, 0.25], ["Sn", "4d", 0.75, 0.75, 0.75]], "relaxed_in": "r²SCAN", "starting_structure": "a calculated one from the Alexandria database"}, "values": {"filled_shells": {"Rh 4d": {"electrons_per_atom": 8.6, "centre_eV": -2.21, "lower_mark_eV": -5.1, "upper_mark_eV": -0.8}, "Pd 4d": {"electrons_per_atom": 9.4, "centre_eV": -3.24, "lower_mark_eV": -5.6, "upper_mark_eV": -1.5}, "Au 5d": {"electrons_per_atom": 9.7, "centre_eV": -4.66, "lower_mark_eV": -5.9, "upper_mark_eV": -2.1}, "Sn 5s": {"electrons_per_atom": 1.4, "centre_eV": -8.4, "lower_mark_eV": -9.8, "upper_mark_eV": -3.2}, "Sn 5p": {"electrons_per_atom": 2.6, "centre_eV": -4.28, "lower_mark_eV": -6.6, "upper_mark_eV": -1.2}}, "states_at_the_fermi_level_per_eV_per_atom": 0.55, "mean_states_per_eV_per_atom_in_ranges_from_the_fermi_level": {"−1.5 to 0 eV": 0.89, "−0.3 to 0 eV": 0.53, "0 to 0.3 eV": 0.48, "0 to 1.5 eV": 0.4}, "shares_at_the_fermi_level_percent": {"Rh 4d": 44, "Sn 5p": 21, "Pd 4d": 15, "Au 5d": 5, "Sn 5s": 2, "the rest": 13}, "states_at_the_fermi_level_per_eV_per_atom_of_its_element": {"Rh 4d": 0.96, "Pd 4d": 0.33, "Au 5d": 0.1, "Sn 5s": 0.049, "Sn 5p": 0.45}}, "ground_state": {"method": "r²SCAN", "program": "our DFT code", "energy_above_hull_meV_per_atom": 56, "magnetic_order": "none"}, "notes_on_the_results": {"notes": ["Within 1.5 eV of the Fermi level the density of states, per eV and atom and averaged over about 0.1 eV, is highest (1.81) at −1.25 eV. It stays above half of that from −1.48 to −0.83 eV. Within 1.5 eV of the Fermi level it is lowest (0.25) at the upper end of that range."]}, "run_times": {"this_property": ["Our DFT code, r²SCAN single point with density of states (4 atoms, 10×10×10 k-mesh, 18×18×18 k-mesh for the density of states): 21 s on 4 vCPUs (Intel Xeon)."]}}